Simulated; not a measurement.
{"material": "K(110) on Ca-ended CaZrO₃(010) (orthorhombic perovskite structure)", "family": "metal films on oxides and halides", "design": {"metal": "K(110)", "substrate": "CaZrO3(010):Ca"}, "interface": "K(110) on Ca-ended CaZrO₃(010) (orthorhombic perovskite structure)", "metal_structure": "bcc", "model": "A clean film on a clean face, at 0 K. It is strained to a common cell with at least six of its atoms to a layer, and never to a smaller one or a multiple of that, even where the two lattices match, so it usually meets the face at many different sites. The work of adhesion is the work to part them, or twice the metal's surface energy if that is less. The contact angle follows from it by the Young–Dupré equation.", "method": "r²SCAN+rVV10 with PAW at 450 eV, in the DFT code. The learned potential PET-MAD searched for the face's reconstruction and the film's placing, and DFT relaxed the lowest that it found, with the ceramic's lower half held and the film's outer layers rigid. There is no dipole correction. Each material's crystal and surface energy, and an insulator's band edges, were calculated once beforehand, and aren't among this design's timed runs.", "check_against_measurements": {"summary": "The work of adhesion was compared with published wetting, mostly read at second hand (Harding 1970, Ogino 1973, Li 1992, Gladkikh 2015, and others). Nearly all is of liquid drops, whose works were divided by 0.78, the median ratio of the liquids' measured tensions to the calculated surface energies. On 46 pairs, changes were 0.73 J/m² off, against 0.84 for predicting none, but changes of substrate alone were no better than predicting none, and Fe, Co and Ni on silica came out about 1 J/m² too low. So the least change is supported only for a change of metal. A single contact angle, fitted to all pairs, does better, at 0.60. Pairs that reacted in the laboratory were left out, though some are allowed here, such as Ti on MgO. The angle was not scored, and the height and the barrier are unchecked. Three pairs that were found later, on Y₂O₃ and BaTiO₃, were missed by 0.4 to 0.6 J/m², and leave those figures nearly as they are. Only 16 of the listed crystals were compared, so the rest are unchecked, as are films of Sb, Bi and compounds.", "properties": {"work of adhesion": {"bar": "missed, with an error in a change of 0.73 J/m² where at most 0.45 was allowed, and 73% of signs right where 80% were needed", "least_change_taken_as_resolved": "0.8 J/m²"}}, "failed": {"a work of adhesion's change between two substrates": "an error in a change of 0.68 J/m², against a bar of 0.45 and 0.60 for predicting no change"}}, "known_limit": "The work to part is the strained film's, while the metal's surface energy is the unstrained one. The contact angle, the cap on the work of adhesion and any interface energy therefore mix the two, and may be biased where the strain changes the film's area by over 5%, as it does in this cell. The size of that bias wasn't calculated.", "warnings": ["This face's ending names its highest atoms, or an ionic crystal's highest cation, which needn't make up its whole outer plane."], "caution": "Some of these results are doubtful; see the notes after them.", "work_of_adhesion_J_per_m2": 0.26, "work_to_part_J_per_m2": 0.37, "work_to_part_before_sides_relax_J_per_m2": 0.46, "work_to_part_by_PET_MAD_J_per_m2": 0.22, "contact_angle_degrees": 0, "metal_surface_energy_J_per_m2": 0.13, "ceramic_surface_energy_mean_of_both_faces_J_per_m2": 1.48, "first_layer_above_highest_ceramic_atom_angstrom": 2.6, "first_layer_to_nearest_ceramic_atom": {"K–Ca": {"least_angstrom": 3.59, "mean_angstrom": 3.74}, "K–O": {"least_angstrom": 2.68, "mean_angstrom": 2.69}, "K–Zr": {"least_angstrom": 4.51, "mean_angstrom": 4.58}}, "in_the_top_angstrom_of_a_cell_of_the_bare_face": "2 O and 2 Ca", "area_angstrom2": 128.1, "film_principal_strains": [0.0496, 0.0235], "angle_as_laid_between_film_shortest_in_plane_bond_and_face_shortest_repeat_degrees": 54.1, "k_mesh": [5, 1, 1], "electron_barrier_with_HSE06_edges_eV": 1.26, "ceramic_HSE06_gap_on_its_mesh_eV": 5.66, "barrier_range_over_the_middle_atoms_eV": 0.15, "barrier_definition": "The bulk's HSE06 conduction edge, lined up on the electrostatic potential at the slab's middle atoms, less the slab's r²SCAN+rVV10 Fermi level. The range is the span of those atoms' line-ups. That span is between single sites of a thin, relaxed slab, and isn't the mean's error. In 173 test designs the innermost atoms alone moved the mean by at most about 0.25 eV.", "bulk_HSE06_and_r2SCAN_edges_seconds_on_16_CPUs": 69, "crystals": ["CaZrO₃ is indexed in Pnma, with a = 5.755 Å, b = 7.991 Å, c = 5.565 Å, as DFT relaxed it. It started from the Crystallography Open Database's entry 1532747, which PET-MAD relaxed first."], "structure_relaxed_by_PET_MAD": {"cell_angstrom": [[5.565, 0.0, 0.0], [0.0, 23.021, 0.0], [0.0, 0.0, 39.08]], "elements": ["Ca", "Ca", "Ca", "Ca", "Ca", "Ca", "Ca", "Ca", "O", "O", "O", "O", "O", "O", "O", "O", "O", "O", "O", "O", "O", "O", "O", "O", "Zr", "Zr", "Zr", "Zr", "Zr", "Zr", "Zr", "Zr", "O", "O", "O", "O", "O", "O", "O", "O", "Ca", "Ca", "Ca", "Ca", "Ca", "Ca", "Ca", "Ca", "O", "O", "O", "O", "O", "O", "O", "O", "O", "O", "O", "O", "O", "O", "O", "O", "Zr", "Zr", "Zr", "Zr", "Zr", "Zr", "Zr", "Zr", "O", "O", "O", "O", "O", "O", "O", "O", "Ca", "Ca", "Ca", "Ca", "Ca", "Ca", "Ca", "Ca", "O", "O", "O", "O", "O", "O", "O", "O", "O", "O", "O", "O", "O", "O", "O", "O", "Zr", "Zr", "Zr", "Zr", "Zr", "Zr", "Zr", "Zr", "O", "O", "O", "O", "O", "O", "O", "O", "Ca", "Ca", "Ca", "Ca", "Ca", "Ca", "Ca", "Ca", "O", "O", "O", "O", "O", "O", "O", "O", "O", "O", "O", "O", "O", "O", "O", "O", "Zr", "Zr", "Zr", "Zr", "Zr", "Zr", "Zr", "Zr", "O", "O", "O", "O", "O", "O", "O", "O", "K", "K", "K", "K", "K", "K", "K", "K", "K", "K", "K", "K", "K", "K", "K", "K", "K", "K", "K", "K", "K", "K", "K", "K"], "positions_angstrom": [[2.898, 22.745, 19.597], [2.841, 5.383, 19.646], [2.859, 11.172, 19.667], [2.882, 16.976, 19.67], [5.466, 19.873, 19.65], [5.48, 2.475, 19.637], [5.485, 8.265, 19.672], [5.479, 14.07, 19.671], [3.314, 20.498, 19.888], [3.381, 3.163, 19.831], [3.354, 8.93, 19.907], [3.343, 14.725, 19.913], [5.022, 17.623, 19.902], [5.025, 0.27, 19.813], [4.969, 6.027, 19.897], [4.994, 11.826, 19.911], [1.707, 18.451, 18.366], [1.694, 1.181, 18.328], [1.671, 6.938, 18.404], [1.687, 12.703, 18.396], [1.089, 21.314, 18.324], [1.086, 4.052, 18.401], [1.094, 9.818, 18.407], [1.09, 15.581, 18.39], [2.776, 20.156, 17.897], [2.787, 2.883, 17.895], [2.777, 8.626, 17.933], [2.777, 14.406, 17.936], [0.013, 23.014, 17.869], [-0.008, 5.739, 17.917], [0.002, 11.514, 17.936], [0.013, 17.288, 17.923], [3.805, 21.983, 17.473], [3.795, 4.723, 17.478], [3.809, 10.467, 17.522], [3.814, 16.236, 17.524], [4.547, 19.117, 17.511], [4.537, 1.829, 17.469], [4.534, 7.586, 17.519], [4.534, 13.35, 17.525], [2.827, 17.557, 15.835], [2.831, 0.305, 15.808], [2.821, 6.053, 15.815], [2.827, 11.81, 15.849], [5.528, 20.433, 15.819], [5.521, 3.169, 15.807], [5.517, 8.928, 15.845], [5.521, 14.687, 15.847], [2.21, 19.894, 15.882], [2.198, 2.647, 15.869], [2.205, 8.397, 15.902], [2.21, 14.157, 15.904], [0.594, 22.769, 15.854], [0.573, 5.516, 15.896], [0.573, 11.274, 15.905], [0.575, 17.03, 15.896], [4.468, 18.973, 14.343], [4.463, 1.708, 14.335], [4.465, 7.47, 14.351], [4.468, 13.223, 14.355], [3.881, 21.853, 14.334], [3.883, 4.592, 14.336], [3.88, 10.347, 14.354], [3.883, 16.097, 14.35], [-0.006, -0.01, 13.855], [-0.009, 5.752, 13.866], [-0.007, 11.508, 13.874], [-0.006, 17.26, 13.868], [2.791, 20.136, 13.862], [2.788, 2.872, 13.859], [2.789, 8.632, 13.871], [2.79, 14.383, 13.872], [1.084, 21.261, 13.448], [1.081, 4.009, 13.454], [1.081, 9.759, 13.463], [1.084, 15.508, 13.463], [1.702, 18.383, 13.458], [1.698, 1.128, 13.446], [1.703, 6.882, 13.465], [1.703, 12.632, 13.467], [2.706, 22.721, 11.866], [2.706, 5.455, 11.866], [2.706, 11.21, 11.866], [2.706, 16.966, 11.866], [0.076, 19.843, 11.866], [0.076, 2.578, 11.866], [0.076, 8.333, 11.866], [0.076, 14.088, 11.866], [3.387, 20.386, 11.866], [3.387, 3.12, 11.866], [3.387, 8.875, 11.866], [3.387, 14.631, 11.866], [4.96, 17.508, 11.866], [4.96, 0.242, 11.866], [4.96, 5.998, 11.866], [4.96, 11.753, 11.866], [1.654, 18.447, 10.366], [1.654, 1.182, 10.366], [1.654, 6.937, 10.366], [1.654, 12.692, 10.366], [1.128, 21.325, 10.365], [1.128, 4.059, 10.365], [1.128, 9.814, 10.365], [1.128, 15.57, 10.365], [2.785, 20.129, 9.888], [2.785, 2.863, 9.888], [2.785, 8.618, 9.888], [2.785, 14.374, 9.888], [5.562, 23.006, 9.888], [5.562, 5.741, 9.888], [5.562, 11.496, 9.888], [5.562, 17.251, 9.888], [3.899, 21.85, 9.385], [3.899, 4.584, 9.385], [3.899, 10.339, 9.385], [3.899, 16.094, 9.385], [4.448, 18.972, 9.384], [4.448, 1.706, 9.384], [4.448, 7.461, 9.384], [4.448, 13.217, 9.384], [2.939, 17.519, 7.749], [2.939, 0.254, 7.749], [2.939, 6.009, 7.749], [2.939, 11.764, 7.749], [5.408, 20.397, 7.749], [5.408, 3.131, 7.749], [5.408, 8.887, 7.749], [5.408, 14.642, 7.749], [2.148, 19.922, 7.872], [2.148, 2.656, 7.872], [2.148, 8.412, 7.872], [2.148, 14.167, 7.872], [0.634, 22.8, 7.872], [0.634, 5.534, 7.872], [0.634, 11.289, 7.872], [0.634, 17.045, 7.872], [4.364, 18.84, 6.319], [4.364, 1.574, 6.319], [4.364, 7.33, 6.319], [4.364, 13.085, 6.319], [3.983, 21.718, 6.319], [3.983, 4.452, 6.319], [3.983, 10.207, 6.319], [3.983, 15.962, 6.319], [0.129, 0.012, 5.963], [0.129, 5.768, 5.963], [0.129, 11.523, 5.963], [0.129, 17.278, 5.963], [2.654, 20.155, 5.963], [2.654, 2.89, 5.963], [2.654, 8.645, 5.963], [2.654, 14.4, 5.963], [1.073, 21.265, 5.5], [1.073, 3.999, 5.5], [1.073, 9.754, 5.5], [1.073, 15.51, 5.5], [1.71, 18.387, 5.5], [1.71, 1.121, 5.5], [1.71, 6.876, 5.5], [1.71, 12.632, 5.5], [5.323, 28.046, 22.386], [8.535, 20.634, 22.577], [5.464, 34.317, 22.537], [8.421, 31.286, 22.475], [5.5, 40.382, 22.546], [8.433, 37.329, 22.56], [8.279, 26.41, 25.979], [5.594, 22.445, 26.001], [8.326, 34.06, 26.222], [5.567, 30.372, 26.169], [8.323, 41.299, 26.256], [5.563, 37.614, 26.239], [5.54, 26.389, 29.831], [8.322, 22.552, 29.831], [5.54, 34.063, 29.831], [8.322, 30.226, 29.831], [5.54, 41.737, 29.831], [8.322, 37.9, 29.831], [8.322, 26.389, 33.58], [5.54, 22.552, 33.58], [8.322, 34.063, 33.58], [5.54, 30.226, 33.58], [8.322, 41.737, 33.58], [5.54, 37.9, 33.58]]}, "structure_relaxed_by_DFT": {"cell_angstrom": [[5.565, 0.0, 0.0], [0.0, 23.021, 0.0], [0.0, 0.0, 39.08]], "elements": ["Ca", "Ca", "Ca", "Ca", "Ca", "Ca", "Ca", "Ca", "O", "O", "O", "O", "O", "O", "O", "O", "O", "O", "O", "O", "O", "O", "O", "O", "Zr", "Zr", "Zr", "Zr", "Zr", "Zr", "Zr", "Zr", "O", "O", "O", "O", "O", "O", "O", "O", "Ca", "Ca", "Ca", "Ca", "Ca", "Ca", "Ca", "Ca", "O", "O", "O", "O", "O", "O", "O", "O", "O", "O", "O", "O", "O", "O", "O", "O", "Zr", "Zr", "Zr", "Zr", "Zr", "Zr", "Zr", "Zr", "O", "O", "O", "O", "O", "O", "O", "O", "Ca", "Ca", "Ca", "Ca", "Ca", "Ca", "Ca", "Ca", "O", "O", "O", "O", "O", "O", "O", "O", "O", "O", "O", "O", "O", "O", "O", "O", "Zr", "Zr", "Zr", "Zr", "Zr", "Zr", "Zr", "Zr", "O", "O", "O", "O", "O", "O", "O", "O", "Ca", "Ca", "Ca", "Ca", "Ca", "Ca", "Ca", "Ca", "O", "O", "O", "O", "O", "O", "O", "O", "O", "O", "O", "O", "O", "O", "O", "O", "Zr", "Zr", "Zr", "Zr", "Zr", "Zr", "Zr", "Zr", "O", "O", "O", "O", "O", "O", "O", "O", "K", "K", "K", "K", "K", "K", "K", "K", "K", "K", "K", "K", "K", "K", "K", "K", "K", "K", "K", "K", "K", "K", "K", "K"], "positions_angstrom": [[2.9, 22.745, 19.639], [2.826, 5.355, 19.664], [2.856, 11.148, 19.68], [2.872, 16.949, 19.685], [5.465, 19.86, 19.667], [5.5, 2.452, 19.673], [5.487, 8.238, 19.681], [5.484, 14.046, 19.681], [3.32, 20.501, 19.859], [3.413, 3.156, 19.785], [3.358, 8.907, 19.873], [3.35, 14.7, 19.876], [5.005, 17.607, 19.871], [5.02, 0.262, 19.775], [4.958, 6.001, 19.862], [4.989, 11.804, 19.876], [1.727, 18.408, 18.33], [1.718, 1.139, 18.295], [1.685, 6.892, 18.364], [1.706, 12.655, 18.354], [1.05, 21.262, 18.271], [1.076, 4.008, 18.366], [1.072, 9.769, 18.363], [1.069, 15.538, 18.35], [2.773, 20.15, 17.898], [2.796, 2.865, 17.881], [2.776, 8.604, 17.925], [2.777, 14.386, 17.927], [0.011, 23.004, 17.856], [-0.013, 5.715, 17.911], [-0.0, 11.493, 17.928], [0.01, 17.274, 17.923], [3.817, 21.949, 17.434], [3.812, 4.684, 17.422], [3.822, 10.426, 17.482], [3.832, 16.194, 17.484], [4.523, 19.078, 17.475], [4.525, 1.792, 17.411], [4.518, 7.545, 17.479], [4.517, 13.31, 17.483], [2.844, 17.568, 15.862], [2.848, 0.312, 15.825], [2.836, 6.06, 15.828], [2.842, 11.816, 15.867], [5.513, 20.438, 15.848], [5.506, 3.178, 15.817], [5.501, 8.932, 15.864], [5.502, 14.697, 15.868], [2.197, 19.896, 15.864], [2.183, 2.642, 15.847], [2.192, 8.394, 15.881], [2.195, 14.156, 15.884], [0.612, 22.768, 15.833], [0.588, 5.512, 15.874], [0.586, 11.269, 15.884], [0.586, 17.036, 15.879], [4.476, 18.994, 14.328], [4.47, 1.726, 14.315], [4.471, 7.487, 14.336], [4.473, 13.24, 14.341], [3.875, 21.872, 14.319], [3.876, 4.609, 14.317], [3.873, 10.365, 14.34], [3.877, 16.116, 14.339], [0.003, -0.006, 13.862], [-0.001, 5.76, 13.875], [0.0, 11.514, 13.884], [0.002, 17.267, 13.879], [2.784, 20.142, 13.872], [2.78, 2.878, 13.866], [2.781, 8.641, 13.881], [2.782, 14.391, 13.883], [1.091, 21.277, 13.409], [1.085, 4.021, 13.42], [1.086, 9.772, 13.427], [1.088, 15.525, 13.428], [1.696, 18.4, 13.422], [1.692, 1.142, 13.408], [1.698, 6.895, 13.43], [1.696, 12.648, 13.431], [2.706, 22.721, 11.866], [2.706, 5.455, 11.866], [2.706, 11.21, 11.866], [2.706, 16.966, 11.866], [0.076, 19.843, 11.866], [0.076, 2.578, 11.866], [0.076, 8.333, 11.866], [0.076, 14.088, 11.866], [3.387, 20.386, 11.866], [3.387, 3.12, 11.866], [3.387, 8.875, 11.866], [3.387, 14.631, 11.866], [4.96, 17.508, 11.866], [4.96, 0.242, 11.866], [4.96, 5.998, 11.866], [4.96, 11.753, 11.866], [1.654, 18.447, 10.366], [1.654, 1.182, 10.366], [1.654, 6.937, 10.366], [1.654, 12.692, 10.366], [1.128, 21.325, 10.365], [1.128, 4.059, 10.365], [1.128, 9.814, 10.365], [1.128, 15.57, 10.365], [2.785, 20.129, 9.888], [2.785, 2.863, 9.888], [2.785, 8.618, 9.888], [2.785, 14.374, 9.888], [5.562, 23.006, 9.888], [5.562, 5.741, 9.888], [5.562, 11.496, 9.888], [5.562, 17.251, 9.888], [3.899, 21.85, 9.385], [3.899, 4.584, 9.385], [3.899, 10.339, 9.385], [3.899, 16.094, 9.385], [4.448, 18.972, 9.384], [4.448, 1.706, 9.384], [4.448, 7.461, 9.384], [4.448, 13.217, 9.384], [2.939, 17.519, 7.749], [2.939, 0.254, 7.749], [2.939, 6.009, 7.749], [2.939, 11.764, 7.749], [5.408, 20.397, 7.749], [5.408, 3.131, 7.749], [5.408, 8.887, 7.749], [5.408, 14.642, 7.749], [2.148, 19.922, 7.872], [2.148, 2.656, 7.872], [2.148, 8.412, 7.872], [2.148, 14.167, 7.872], [0.634, 22.8, 7.872], [0.634, 5.534, 7.872], [0.634, 11.289, 7.872], [0.634, 17.045, 7.872], [4.364, 18.84, 6.319], [4.364, 1.574, 6.319], [4.364, 7.33, 6.319], [4.364, 13.085, 6.319], [3.983, 21.718, 6.319], [3.983, 4.452, 6.319], [3.983, 10.207, 6.319], [3.983, 15.962, 6.319], [0.129, 0.012, 5.963], [0.129, 5.768, 5.963], [0.129, 11.523, 5.963], [0.129, 17.278, 5.963], [2.654, 20.155, 5.963], [2.654, 2.89, 5.963], [2.654, 8.645, 5.963], [2.654, 14.4, 5.963], [1.073, 21.265, 5.5], [1.073, 3.999, 5.5], [1.073, 9.754, 5.5], [1.073, 15.51, 5.5], [1.71, 18.387, 5.5], [1.71, 1.121, 5.5], [1.71, 6.876, 5.5], [1.71, 12.632, 5.5], [5.231, 28.038, 22.351], [8.559, 20.608, 22.521], [5.431, 34.336, 22.494], [8.461, 31.307, 22.461], [5.452, 40.365, 22.515], [8.468, 37.33, 22.51], [8.242, 26.362, 25.795], [5.605, 22.44, 25.821], [8.298, 34.063, 26.196], [5.612, 30.338, 26.142], [8.27, 41.4, 26.209], [5.583, 37.663, 26.205], [5.543, 26.382, 29.8], [8.325, 22.545, 29.8], [5.543, 34.055, 29.8], [8.325, 30.218, 29.8], [5.543, 41.729, 29.8], [8.325, 37.892, 29.8], [8.325, 26.382, 33.549], [5.543, 22.545, 33.549], [8.325, 34.055, 33.549], [5.543, 30.218, 33.549], [8.325, 41.729, 33.549], [5.543, 37.892, 33.549]]}, "work_of_adhesion_is_capped": "The calculated work to part is larger than the metal's own work of cohesion, so the work of adhesion is the latter. The work to part is the interface's, and a margin of under about 0.1 J/m² doesn't settle which would break first.", "notes_on_the_results": {"warnings": ["The first layer's atoms have moved sideways against one another by 1.3 Å in rms, so that layer has turned or rearranged under the rest of the film, and the results are for that structure. In PET-MAD this placing takes 0.22 J/m² to part, against a median of 0.21 for all 16."]}, "run_times": ["search of a film's placings with PET-MAD (184 atoms): 120 s on 16 vCPUs (AMD EPYC).", "r²SCAN+rVV10 relaxation of a slab, 5 runs (24 to 184 atoms): 28 to 640 s each on 16 vCPUs (AMD EPYC, Intel Xeon).", "r²SCAN+rVV10 levels of a slab (184 atoms): 172 s on 16 vCPUs (AMD EPYC)."]}